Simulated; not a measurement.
{"step": "RhCl(CO)2* + Al* → Rh(CO)2* + AlCl*", "covered_by": "Al*, 12 in the cell, or 11.9 a nm²", "face": "Rh(111)", "about": "Part of a network of reactions for the thermal atomic layer deposition of Rh on itself. The slab was cut from the crystal at rev-vdW-DF2's lattice (a = 3.811 Å), and is 6.6 Å thick, with its lowest 50% of atoms held. In rev-vdW-DF2's tests of this slab with Cl, CO and an adatom, a finer k-mesh than the energies' moved an energy of adsorption by up to 0.01 eV (0.6%), a wider cell (where the site was the same) by 0.04 eV (2.1%), and more held layers by 0.06 eV (3.0%), where the percentages are of those energies' mean size. The clean slab has no moment in rev-vdW-DF2, but r²SCAN+rVV10 has a magnetic state that is 3 meV an atom lower, which isn't used.", "method": "Plane-wave PAW DFT in our DFT code. rev-vdW-DF2 made the structures and vibrations, from starts that learned potentials proposed, and r²SCAN+rVV10, optB88-vdW and RPBE are single points on those structures. optB88-vdW is close kin to rev-vdW-DF2, so their agreement shows little. RPBE has no dispersion, so it binds large fragments too weakly, to the slab and to each other. A star marks what is adsorbed. Energies are electronic, with no zero-point energy unless they say so. PET-MAD ran with D3 dispersion. The slab is Rh64, with its lowest 32 atoms held, in a cell of 1.01 nm² by 25 Å, with a dipole correction. Its k-mesh is 2×2 shifted for structures and 3×3 shifted for energies, which are extrapolated from a Gaussian smearing of 0.2 eV. Each energy had a search for lower electronic states. rev-vdW-DF2's also tested for a magnet, and the other methods have spin only where it found one. In a bond or a structure the slab's atoms are marked (s) and the layer's (l), and z is from the slab's highest atom under the layer alone. Atoms count as bonded within 1.22 times the sum of their covalent radii plus 0.1 Å, and hollows of different stacking aren't told apart. Wavenumbers are with the slab held still, so by the reduced mass the stretch of a bond to one of its atoms is too low, by up to about half where that atom is much the lighter. The layer is held still too, so the stretch of a heavy atom's bond to one of its light atoms can be several times too low. The layer serves as the surface. Its atoms stay near their places in the lowest arrangement found in which all touch the slab, and none of the slab's moves by over about 1.8 Å. Each energy is taken against that layer alone. Whatever the equation names is added to the whole layer. Whether such a layer would form, or last at a process's temperature, isn't tested here. Each reactant and product is at its lowest found, in a cell of its own with the whole layer.", "the_layer_alone_in_rev-vdW-DF2": {"copies_by_their_bonds": {"Al to 3 Rh": 12}, "contacts_of_bonding_length_between_copies": {"Al–Al": 27}}, "search": "The learned potential PET-MAD began 18 scans and 40 guesses with the bonds half made, and refined the lowest. DFT tried 1 of its lowest paths, and a lower one may exist. Moves between sites are taken to be faster than the step.", "known_errors": ["Against 15 barriers of small molecules on Ru, Rh, Ir and NiAl, derived from measurements (three are those of functionals that match molecular beams, one of them RPBE), the mean absolute error was 0.41 eV (46% of the mean size) in rev-vdW-DF2, 0.50 (55%) in r²SCAN+rVV10, 0.35 (39%) in optB88-vdW and 0.16 (18%) in RPBE. On average rev-vdW-DF2 put the 7 from the gas 0.56 eV (77%) too low, the 5 splittings on the surface 0.29 eV (31%) too low and the 3 recombinations 0.28 eV (22%) too high. In rev-vdW-DF2, 29 differences between them of over 0.2 eV (0.87 on average) were 58% off, and 86% had the right sign. So rev-vdW-DF2 missed our pass mark (0.2 eV and 25%, with differences under 50% off and 85% right in sign). RPBE met it. Trends between faces are barely tested. No measured case had a halogen, a precursor or a large ligand, or was on Mo or a silicide.", "In all 26 whole reactions that were checked against tabulated enthalpies (of metal halides, carbonyls and RuO₄), all four methods put the way from the gaseous precursor to the film too far uphill, by a mean 1.6 to 1.9 eV a molecule (47% to 57% of the mean size). Their spread doesn't show this error, and how it's shared among the steps is unknown.", "That check is of clean faces. Among spectators only two values were checked, water's binding among O on Ru and CO's barrier to burning among O on Rh (with 0.44 of a layer, against the measured 0.5), and the mean absolute error was 0.18 eV (20% of the mean size) in rev-vdW-DF2, 0.33 (37%) in r²SCAN+rVV10, 0.18 (21%) in optB88-vdW and 0.27 (30%) in RPBE. These are too few for a pass.", "A lower arrangement may exist. A fragment that is no step's reactant has seldom had such a start.", "Of 161 random states and tops on covered faces, a search twice as long from another seed found one lower by over 0.1 eV for 29 (18%), by 1.12 eV at most, and only a higher one for 25. It found one for 1 of the 2 that had none.", "In 14 random cases with no spin in the narrower cells, VASP's r²SCAN+rVV10 gave the saddles' heights over their two ends within 0.008 eV of this program's on average (1.0% of their mean size), and 0.04 eV at worst."], "outcome": "On the lowest proposed path DFT found no saddle, and its start relaxed straight to the products. The top is no stationary point: DFT relaxed it with its reacting coordinates held where PET-MAD's path was highest, and with springs on any other bond within the adsorbate that was about to part.", "top_above_the_reactants_eV": {"covered": {"rev-vdW-DF2": 0.09, "r²SCAN+rVV10": -0.12, "optB88-vdW": 0.16, "RPBE": 0.04, "range": "0.28 eV, 273% of their mean size (0.28 eV without RPBE)"}, "clean": {"rev-vdW-DF2": 0.23, "r²SCAN+rVV10": 0.35, "optB88-vdW": 0.19, "RPBE": 0.16}}, "rates": {"about": "By transition-state theory, at kT/h over the highest in free energy of the top and the two sides, with no tunnelling, diffusion or count of equivalent paths. Where two fragments meet, a constant is per site, and is to be multiplied by both coverages. The adsorbate's atoms vibrate harmonically on a rigid slab, with imaginary modes and those under 50 cm⁻¹ raised to that, which understates the entropy of what is loosely bound. They leave out the layer's own vibrations and the entropy of its arrangements. The products apart have no energy here, so no rise to them is counted.", "°C": [200, 300, 400], "forward": {"rev-vdW-DF2_zero_point_change_to_the_top_eV": -0.01, "rev-vdW-DF2_prefactor_over_the_top_at_300_°C_per_s": "1.8e+12", "log10_rate_constant_per_s": {"rev-vdW-DF2": [11.4, 11.5, 11.7], "r²SCAN+rVV10": [13.0, 13.1, 13.1], "optB88-vdW": [10.6, 10.9, 11.1], "RPBE": [11.9, 11.9, 12.0], "range": [2.4, 2.2, 2.0], "range_without_RPBE": [2.4, 2.2, 2.0]}}}, "in_rev-vdW-DF2": {"apart": {"RhCl(CO)2*": "Rh to 3 Al; Cl to 1 Al", "Al*": "Al to 5 Al and 3 Rh"}, "along_the_path": {"top": {"eV_against_the_top_on_the_structures_mesh": 0.0, "parting_Rh1–Cl6_Å": 2.87, "forming_Cl6–Al7_Å": 3.14, "bonded": "Rh to 4 Al; Cl to 1 Al; Al to 5 Al and 3 Rh"}, "after": {"eV_against_the_top_on_the_structures_mesh": -0.35, "parting_Rh1–Cl6_Å": 3.73, "forming_Cl6–Al7_Å": 2.27, "bonded": "Rh to 4 Al; Cl to 1 Al; Al to 5 Al and 3 Rh"}}, "at_the_top": {"bonds_to_the_slab_Å": {"Rh1–Al(l)": [2.51, 2.6, 2.65, 2.73], "Cl6–Al(l)": [2.22], "Al7–Rh(s)": [2.44, 2.5, 2.54], "Al7–Al(l)": [2.71, 2.73, 2.77, 2.9, 3.04]}, "own_bonds_Å": {"Rh1–C2": 1.92, "C2–O3": 1.15, "Rh1–C4": 1.93, "C4–O5": 1.15}, "bader_charge_e": -1.05, "bader_charges_e": {"Rh1": -0.99, "C2": 0.91, "O3": -1.11, "C4": 0.92, "O5": -1.11, "Cl6": -0.78, "Al7": 1.11}, "work_function_eV": {"the_layer_alone": 4.6, "with_it": 4.89}, "wavenumbers_cm-1": "35i 32 51 58 64 78 96 106 139 219 252 258 268 315 345 388 420 430 472 1970 1999", "structure_Å": "Rh1 0.00 0.00 3.61; C2 1.38 0.86 4.63; O3 2.13 1.44 5.28; C4 -1.55 0.02 4.75; O5 -2.44 0.10 5.48; Cl6 0.62 -2.78 3.97; Al7 0.49 -5.09 1.85; Al(l) -1.94 -0.58 1.90; Al(l) 0.51 -2.05 1.87; Al(l) 1.88 0.36 1.85; Al(l) -0.62 1.76 1.93; Rh(s) -0.84 -5.95 -0.09; Rh(s) 0.52 -3.59 -0.07; Rh(s) 1.87 -5.93 -0.10; Al(l) 3.21 -5.11 1.92; Al(l) -2.22 -5.17 1.90; Al(l) 1.87 -7.49 1.92; Al(l) -1.00 -7.57 1.90"}}, "notes": ["The equation's Al* is a further atom on the whole layer, which is often bound more weakly than the layer's own, and its coverage isn't the layer's. Handing the same piece to the layer's own atoms is another step, the plain splitting.", "Where a top lies below the reactants or the products, the barrier is only the rise to the higher of those."], "doubts": ["Some of these results are doubtful; see the notes after them."], "notes_on_the_results": {"doubts": ["In rev-vdW-DF2 1 of 3 starts of RhCl(CO)2* didn't stay as they were. The lowest of those became Rh(CO)2* + Cl*, 0.35 eV below the given state, which may be short-lived.", "On PET-MAD 62 of 112 starts of RhCl(CO)2* broke up, so it may split as it lands. Its state is only the lowest that stayed whole.", "Al* moves distant atoms of the slab or the layer by up to 1.24 Å, so its energy may include a change of the face itself.", "The top moves an atom of the slab or the layer by 1.47 Å, so it doesn't simply lie on the face as that was cut.", "On the clean face, past the top the new bond has formed, but the products are still joined. DFT didn't follow the rest of the way, so the barrier may be too low."]}, "run_times": ["a search for a fragment's layers with the learned potential PET-MAD (84 atoms): 578 s on 16 vCPUs (AMD EPYC).", "anneals by molecular dynamics, and relaxations with a learned potential, and not DFT (76 atoms): 73 s on one shared H100.", "relaxations with a learned potential, and not DFT (76 atoms): 1 s on one shared H100.", "rev-vdW-DF2 relaxation of a slab in our DFT code, 5 runs (76 atoms): 26 to 98 s each on 16 vCPUs (AMD EPYC, Intel Xeon).", "rev-vdW-DF2 single point on a slab in our DFT code, with a search for lower electronic states, 4 runs (76 to 83 atoms): 24 to 756 s each on 16 vCPUs (AMD EPYC, Intel Xeon).", "a search for a fragment's poses with the learned potential PET-MAD (82 atoms): 1,287 s on 16 vCPUs (AMD EPYC).", "a search for a step's saddles with the learned potential PET-MAD (83 atoms): 1,718 s on 16 vCPUs (AMD EPYC).", "rev-vdW-DF2 search for a saddle and its ends in our DFT code, with the learned potential PET-MAD choosing the steps (83 atoms): 561 s on 16 vCPUs (AMD EPYC).", "r²SCAN+rVV10 single point on a slab in our DFT code, with a search for lower electronic states, 2 runs (76 to 83 atoms): 141 to 311 s each on 16 vCPUs (AMD EPYC, Intel Xeon).", "optB88-vdW single point on a slab in our DFT code, with a search for lower electronic states, 2 runs (76 to 83 atoms): 56 to 70 s each on 16 vCPUs (AMD EPYC, Intel Xeon).", "RPBE single point on a slab in our DFT code, with a search for lower electronic states, 2 runs (76 to 83 atoms): 44 s each on 16 vCPUs (AMD EPYC).", "rev-vdW-DF2 force constants of an adsorbate by finite differences in our DFT code, 2 runs (83 atoms): 369 to 870 s each on 16 vCPUs (AMD EPYC, Intel Xeon)."]}